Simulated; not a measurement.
{"formula": "Pb5InBr11", "space_group": "C2/m", "property": "Bader charges", "method": {"name": "r²SCAN+rVV10, with Bader's analysis of the density", "program": "our DFT code", "known_error": "In our tests on over 100 crystals, our DFT code's and VASP's mean charges of an element differed by 0.01 e in the median, and by about 0.3 e at most, in perchlorates, where our DFT code's match a calculation with all the electrons."}, "notes": ["Sites are numbered by element in the order of the structure's list, and are given only where an element's atoms differ by 0.05 e or more.", "A Bader charge is not an oxidation state: in a salt it's usually smaller, and in an alloy it also counts how the atoms share the space.", "Our own script averages the atoms' charges, and gives any maximum of the density on a bond between two like atoms of a non-metal or metalloid to those atoms.", "The values leave out spin–orbit coupling.", "The remaining notes are on the crystal's structure and ground state.", "Without spin–orbit coupling, the gap in r²SCAN+rVV10 of a halide of Tl or Pb is typically about 10% too narrow.", "With spin–orbit coupling a gap in r²SCAN+rVV10 is usually too narrow, so it needn't be nearer the real one than the gap without."], "caution": "The crystal's structure or ground state is in some doubt; see the notes after the results.", "values": {"mean_charges_e": {"Pb": 1.2, "In": 0.79, "Br": -0.62}, "charges_of_unlike_sites_e": {"Br1": -0.68, "Br2": -0.59, "Br3": -0.62, "Br4": -0.61}, "mean_basin_volumes_Å3": {"Pb": 25.0, "In": 35.6, "Br": 36.3}}, "structure": {"cell": {"a": 11.697, "b": 13.768, "c": 7.46, "beta": 109.94}, "sites": [["Pb", "2a", 0, 0, 0], ["Pb", "8j", 0.1874, 0.3244, 0.6973], ["In", "2b", 0, 0.5, 0], ["Br", "2d", 0, 0.5, 0.5], ["Br", "4i", 0.1763, 0, 0.3964], ["Br", "8j", 0.0816, 0.2745, 0.2786], ["Br", "8j", 0.1906, 0.124, -0.1034]], "relaxed_in": "r²SCAN+rVV10", "starting_structure": "a calculated one from the Alexandria database"}, "ground_state": {"method": "r²SCAN+rVV10", "program": "our DFT code", "energy_above_hull_meV_per_atom": 82, "magnetic_order": "none"}, "notes_on_the_results": {"notes": ["The remaining notes are on the crystal's structure and ground state.", "The crystal's relaxation moved far from the starting structure."]}, "run_times": {"this_property": ["Our DFT code, r²SCAN+rVV10 single point with Bader charges (17 atoms, 80 k-points): 16 s on 16 vCPUs (Intel Xeon)."]}}